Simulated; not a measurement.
{"formula": "Ba3Ag2Si2", "space_group": "C2/m", "property": "orbital make-up of the electronic states", "method": {"name": "r²SCAN, with Löwdin's projections of the states", "program": "our DFT code", "known_error": "In our tests on 61 crystals, our DFT code and VASP agreed within 0.05 eV on a centre and 1 point on a share nine times in ten, but another choice of orbitals often changes a share by 10 to 60% of itself, and typically moves a centre by 0.1 eV, or by 0.3 for an early metal's d and 0.7 for a metal's p."}, "notes": ["Our DFT code projects the states on free atoms' orbitals, made orthogonal by Löwdin's method, and our own script averages over energy, so counts and shares are approximate.", "A shell's centre is the mean energy of the middle 80% of its filled states, over all its element's atoms, and its marks are the means around their 10% and 90% points. Its count includes its share of the bonds, so a formally empty shell has one too.", "Energies are from the Fermi level, and states are counted down to −12 eV, or −17 for Ba 5p and Si 3p. A shell may have gaps between its marks, so its centre is a mean and needn't be a level. Weight in a distant band can pull a mark far out, and the centre too.", "Densities of states are of both spins, and are converged to about 5%, except beside narrow peaks and in dips. Those at the Fermi level are averaged over about 0.1 eV, so beside a steep edge they take in its tail.", "The rest of the states lies in shells that aren't named, such as most elements' outer s, or in no orbital, as between the atoms. Most metals' empty p shells aren't projected on, so their neighbours' counts and shares take in part of that weight.", "The empty d shell of Ba is projected on for the shares, and not for the counts.", "The d shell of Ba is wide enough to take in part of the neighbours' states, so its weight at the Fermi level can be too high.", "These states are calculated without spin–orbit coupling, which would split Ba 5p."], "structure": {"cell": {"a": 11.908, "b": 4.973, "c": 7.919, "beta": 110.02}, "sites": [["Ba", "2a", 0, 0, 0], ["Ba", "4i", 0.1784, 0, 0.6287], ["Ag", "4i", 0.3148, 0, 0.0831], ["Si", "4i", 0.4825, 0, 0.641]], "relaxed_in": "r²SCAN", "starting_structure": "a calculated one from the Alexandria database"}, "values": {"filled_shells": {"Ba 5p": {"electrons_per_atom": 6.0, "centre_eV": -13.94, "lower_mark_eV": -14.2, "upper_mark_eV": -13.6}, "Ag 4d": {"electrons_per_atom": 9.9, "centre_eV": -4.9, "lower_mark_eV": -5.4, "upper_mark_eV": -4.4}, "Si 3p": {"electrons_per_atom": 3.7, "centre_eV": -1.72, "lower_mark_eV": -5.4, "upper_mark_eV": -0.3}}, "states_at_the_fermi_level_per_eV_per_atom": 0.67, "mean_states_per_eV_per_atom_in_ranges_from_the_fermi_level": {"−1.5 to 0 eV": 0.58, "−0.3 to 0 eV": 0.72, "0 to 0.3 eV": 0.43, "0 to 1.5 eV": 0.65}, "shares_at_the_fermi_level_percent": {"Si 3p": 40, "Ba 5d": 39, "Ag 4d": 2, "the rest": 19}, "states_at_the_fermi_level_per_eV_per_atom_of_its_element": {"Ba 5d": 0.62, "Ag 4d": 0.05, "Si 3p": 0.93}}, "ground_state": {"method": "r²SCAN", "program": "our DFT code", "energy_above_hull_meV_per_atom": 64, "magnetic_order": "none"}, "notes_on_the_results": {"notes": ["Within 1.5 eV of the Fermi level the density of states, per eV and atom and averaged over about 0.1 eV, is highest (0.99) at +0.85 eV. Within 1.5 eV of the Fermi level it is lowest (0.23) at −1.05 eV."]}, "run_times": {"this_property": ["Our DFT code, r²SCAN single point with density of states, 2 runs (7 atoms, 320 k-points, 2,025-point k-mesh for the density of states): 27 s to 1.7 min each on 16 vCPUs.", "Of these, the runs added for the analysis of the shells (methods run: r²SCAN) used 27 vCPU-minutes.", "Of these, the runs added for the analysis of the Fermi level (methods run: r²SCAN) used 7.2 vCPU-minutes.", "A calculation may also rest on runs that weren't added for it."]}}